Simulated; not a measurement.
{"formula": "Ba13Sn8Si6As22", "space_group": "I-42m", "property": "point defect", "of": {"defect": "In on Sn's site"}, "method": {"name": "r²SCAN+rVV10 supercell at one k-point, searched from several starting structures in PBEsol, corrected for its size, and set against HSE06's band edges", "program": "VASP 6.6.1, with our DFT code for the band edges and the permittivity, and pydefect 0.10.1 for the correction"}, "notes": ["Only the nearest neighbours are listed, so longer bonds may be left out."], "caution": "Some of these results are doubtful; see the notes after them.", "values": {"host_band_gap_eV": 1.18, "stable_charges": [0, -1], "further_charges_may_be_stable": true, "transition_levels": [{"charges": "0/-1", "above_valence_band_eV": 0.44, "below_conduction_band_eV": 0.74}], "formation_energy_with_fermi_level_at_valence_band_top_eV": {"0": 0.59, "-1": 1.03}, "formation_energy_with_fermi_level_in_mid_gap_eV": 0.44, "growth_for_these_energies": {"favours_the_defect": "most", "chemical_potentials_from_elements_at_0_K_eV": {"In": -0.39, "Sn": -0.13}, "in_equilibrium_with": ["solid BaSiAs₂ from Alexandria", "solid Ba₃Si₄As₆ (structure by analogy)", "solid BaIn₂As₂ (structure by analogy)", "solid Ba₃In₂As₄ (structure by analogy)"]}, "unpaired_electrons": {"0": 1, "-1": 0}, "capture_of_a_carrier": {"charge_before": 0, "captures": "electron", "zero_phonon_line_eV": 0.74, "relaxation_energy_eV": 0.25, "mean_phonon_energy_meV": 18, "huang_rhys_factor": 14.0, "classical_barrier_to_nonradiative_capture_eV": 0.24, "emission_peak_if_radiative_eV": 0.49, "emission_width_at_300_K_eV": 0.27}}, "structure": {"cell": {"a": 14.488, "c": 13.624}, "sites": [["Ba", "2a", 0, 0, 0], ["Ba", "8i", 0.1675, 0.1675, 0.326], ["Ba", "16j", 0.1255, 0.367, 0.5844], ["Sn", "16j", 0.0497, 0.2279, 0.8334], ["Si", "4d", 0, 0.5, 0.25], ["Si", "8i", 0.0846, 0.0846, 0.5994], ["As", "4e", 0, 0, 0.2844], ["As", "8g", 0.1868, 0, 0.5], ["As", "8i", 0.1695, 0.1695, 0.9738], ["As", "8i", 0.1791, 0.1791, 0.6981], ["As", "16j", 0.0922, 0.3982, 0.3444]], "relaxed_in": "r²SCAN+rVV10", "starting_structure": "a measured one from the Crystallography Open Database"}, "ground_state": {"method": "r²SCAN+rVV10", "program": "our DFT code", "energy_above_hull_meV_per_atom": 0, "magnetic_order": "none"}, "notes_on_the_results": {"notes": ["Charges from +1 to −1 were calculated, in a supercell of 49 atoms whose images lie 12.3 Å apart. There, at one mean-value k-point, away from Γ, VASP relaxed ten defect structures with PBEsol, and then, with r²SCAN+rVV10, the best at each charge that the defect held. A relaxation stops, often at its first step in the second functional, once it is predicted to gain under 4 meV more in the first or 8 meV in the second, and that gain is counted. One that runs out of steps may have up to 50 meV left. The size correction (after Kumagai and Oba) uses a static permittivity taken as 20 to 23 by axis. In our DFT code's perturbation theory with r²SCAN a polar vibration is too near zero in frequency to fix the permittivity, and that vibration is taken as real and very soft.", "Aligned by the mean electrostatic potential, HSE06's valence-band top lies 0.15 eV below r²SCAN+rVV10's, and its conduction-band bottom 0.12 eV above r²SCAN+rVV10's, whose gap is 0.90 eV with the supercell's settings. These values leave out spin–orbit coupling, which narrows the ground state's gap by 0.02 eV. Unless it is said below, a deep level stays put while those edges move, so its depth changes by that edge's shift.", "At a charge of −1, it has 3 As at 2.81 to 2.84 Å, where Sn had 3 As at 2.72 Å. At a charge of 0, with one unpaired electron and 40% of the atoms' spin on one In and one As, it has 3 As at 2.71 to 2.74 Å, where Sn had 3 As at 2.72 Å. At a charge of +1, it has 3 As at 2.62 to 2.67 Å, where Sn had 3 As at 2.72 Å.", "At a charge of 0 the defect can capture an electron from the conduction-band bottom, which frees 0.74 eV. The atoms then move, by 4.4 amu^½ Å in mass-weighted distance, and give 0.25 eV to phonons, so the emission peaks at 0.49 eV. Of that relaxation, 0.08 eV is the correction for the cell's size, mostly for the ions' polarisation beyond it. The motion and its forces are only those within the cell. By the forces that set off that motion, the phonons' mean energy is 18 meV, and so the Huang–Rhys factor is 14. That makes the band 0.16 eV wide at half its height in the cold, and 0.27 eV at 300 K. The two states' parabolas cross 0.24 eV up, which is the classical barrier to capture without light. Any error in HSE06's gap passes into these energies. Stiff modes rule the phonons' mean energy, so the Huang–Rhys factor is a lower bound. In our tests in GaN, this method's emission peaks were 0.15 to 0.9 eV too low.", "The energy at a charge of +1 turns on whether one of its orbitals shifts with a band edge from r²SCAN to HSE06, so neither that nor its levels are settled. Whether a charge more positive than 0 is stable isn't known, since that turns on an energy that this method can't give.", "These numbers aren't settled, and are only for information. With the Fermi level at the valence-band top, the formation energy came out at 0.42 eV at a charge of +1. Counted from the valence-band top, the runs put the level (+1/0) at 0.17 eV.", "With the Fermi level less than 0.15 eV below the conduction-band bottom its energy is below zero, so it would form until it had pushed the Fermi level back.", "The remaining notes are on the crystal's structure and ground state.", "At its size, the gap in r²SCAN+rVV10 is typically 20 to 40% too narrow, by our tests, and can be under half the real one."], "on_the_method": {"known_error": "Twenty donors' levels were 0.15 eV from measured ones on average, but the seven deeper than 0.1 eV were 0.4 off and the worst 1.4; formation energies were 0.5 eV off for Schottky and Frenkel pairs, nearly all in halides, and a like calculation of neutral oxygen vacancies was 0.8 eV off."}}, "run_times": {"this_property": ["Our DFT code, r²SCAN single point (49 atoms, 2×2×2 k-mesh): 42 s on 4 vCPUs (AMD EPYC).", "Our DFT code, r²SCAN single point (49 atoms, 3×3×3 k-mesh): 23 s on 16 vCPUs (AMD EPYC).", "Our DFT code, r²SCAN single point with band energies, 4 runs (49 atoms): from 41 s (3×3×3 k-mesh, bands at 4 k-points) to 87 s (2×2×2 k-mesh, bands at 30 k-points) on 16 vCPUs, summing to 4.3 min.", "Our DFT code, HSE06 single point with band energies (49 atoms, 4 k-points, bands at 1 k-point): 15 min on 32 vCPUs (Intel Xeon).", "Our DFT code, r²SCAN DFPT Γ-point phonons, permittivity and Born charges with their ground state (49 atoms, 3×3×3 k-mesh, further k-points of its own for the field's response): 40 min on 16 vCPUs (Intel Xeon).", "Our DFT code, r²SCAN DFPT Γ-point phonons with their ground state (49 atoms, 4×4×4 k-mesh): 44 min on 16 vCPUs (Intel Xeon).", "pydefect, finite-size charge corrections, 11 runs: 1 to 3 s each on 4 vCPUs, summing to 22 s.", "Its runs, timed or not, include those on the perfect crystal, and any on an element, but not those behind its hull of competing phases."]}}